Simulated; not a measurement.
{"formula": "SrCaPd2P2", "space_group": "P-3m1", "property": "relaxed structure and formation energy", "method": {"name": "r²SCAN", "program": "dft", "known_error": "On compounds other than oxides and halides in our tests, it missed measured formation enthalpies by 0.06 eV per atom and volumes by 1.6% on average. Its competing phases and elements may have used one too. Put on one zero, their energies agreed within 0.13 meV per atom in nine of ten, but about one magnetic run in fifty ended in another state."}, "notes": ["A learned potential took the relaxation's first steps, and DFT finished it. No distortion of lower symmetry was looked for, except any that an order of spins or orbitals brings, so the crystal may be unstable against one.", "The hull is built from a list of measured and predicted phases of these elements, in the same method. Most of those were relaxed by a learned potential and then loosely by DFT, which in a few left the potential's cell as it was.", "In our tests the cohesive energies of 22 transition metals missed by 0.4 eV per atom on average, and a compound carries its elements' errors in proportion.", "The states at the Fermi level are averaged over about 0.1 eV.", "Our list of phases has no other structure of this formula, so none was compared."], "structure": {"cell": {"a": 4.098, "c": 8.642}, "sites": [["Sr", "1a", 0, 0, 0], ["Ca", "1b", 0, 0, 0.5], ["Pd", "2d", "1/3", "2/3", 0.2612], ["P", "2d", "1/3", "2/3", 0.7403]], "relaxed_in": "r²SCAN", "before_relaxation": {"source": "a calculated one from the Alexandria database", "space_group": "P-3m1", "cell": {"a": 4.114, "c": 8.726}, "sites": [["Sr", "1a", 0, 0, 0], ["Ca", "1b", 0, 0, 0.5], ["Pd", "2d", "1/3", "2/3", 0.2615], ["P", "2d", "1/3", "2/3", 0.7416]]}}, "values": {"formation_energy_eV_per_atom": -1.118, "energy_above_hull_meV_per_atom": 7, "cohesive_energy_eV_per_atom": 4.26, "band_gap_eV": 0.0, "states_at_fermi_level_per_eV_per_atom": 0.52, "unenhanced_sommerfeld_coefficient_mJ_per_K2_per_mol_of_atoms": 1.21, "density_g_per_cm3": 5.32, "volume_Å3_per_atom": 20.95, "magnetic_order": "none", "dimensions_of_bonding": 3, "is_polar": false, "nearest_neighbours_Å": {"Pd–P": 2.37, "Ca–Pd": 3.14, "Sr–P": 3.26}, "neighbours": {"Sr": "6 P at 3.26 Å and 6 Pd at 3.27 Å [SrP₆ octahedron, angles 78 to 102°]", "Ca": "6 Pd at 3.14 Å and 6 P at 3.15 Å [CaP₆ octahedron, angles 81 to 99°]", "Pd": "3 P at 2.37 Å and 3 Ca at 3.14 Å [PdP₃ trigonal plane]", "P": "3 Pd at 2.37 Å, 3 Ca at 3.15 Å and 3 Sr at 3.26 Å"}, "lowest_mixture_of_other_formulas": [{"formula": "CaPdP", "space_group": "Pmc2_1", "share_of_atoms": 0.5, "formation_energy_eV_per_atom": -1.133, "structure_is_by_analogy": true}, {"formula": "SrPdP", "space_group": "P6_3/mmc", "share_of_atoms": 0.5, "formation_energy_eV_per_atom": -1.117, "structure_is_by_analogy": true}], "energy_above_that_mixture_meV_per_atom": 7}, "notes_on_the_results": {"notes": ["Through its 6 P, Sr shares faces with 2 Ca, edges with 6 Sr and 6 Pd, and corners with 12 Ca and 6 Pd. Through its 6 P, Ca shares faces with 2 Sr, edges with 6 Ca and 6 Pd, and corners with 12 Sr and 6 Pd. Through its 3 P, Pd shares edges with 3 Sr and 3 Ca, and corners with 3 Sr, 3 Ca and 6 Pd (Pd–P–Pd 120°).", "The formation energy is relative to fcc Sr (ferromagnetic in r²SCAN, unlike the real metal; the moments lower that metal by about 8 meV per Sr atom), fcc Ca, fcc Pd (ferromagnetic in r²SCAN, unlike the real metal; the moments lower that metal by about 10 meV per Pd atom) and black P (measured enthalpies usually start from red P or else from white P, which lies higher).", "The relaxed crystal is itself among the listed phases, one from Alexandria.", "No lower state came from starting with parallel or opposed spins."]}, "run_times": {"relaxation_and_ground_state": ["The learned potential PET-MAD, first guess at the structure, which DFT may not use (6 atoms): 16 s on 4 vCPUs (AMD EPYC).", "r²SCAN single point, 10 runs: from 6 s (6 atoms, 72 k-points, spin-polarised) to 19 s (6 atoms, 300 k-points, spin-polarised, light settings) on 4 vCPUs, summing to 1.9 min.", "r²SCAN single point, 2 runs (12 atoms, 200 k-points, spin-polarised, light settings): 14 to 18 s each on 16 vCPUs (AMD EPYC).", "r²SCAN relaxation (6 atoms, 405 k-points, 5 steps): 15 s on 4 vCPUs (AMD EPYC).", "r²SCAN relaxation (6 atoms, 882 k-points, 4 steps): 11 s on 16 vCPUs (AMD EPYC).", "r²SCAN single point with band energies (6 atoms, 450 k-points, bands at 202 k-points): 18 s on 4 vCPUs (AMD EPYC).", "Together these used 22 vCPU-minutes."]}}